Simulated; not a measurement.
{"what": "The least recoil energy that knocks O off a surface, as in sputtering and in the ion step of plasma atomic layer etching", "surface": "bare α-Al₂O₃(0001)", "kick": "It's given to the O atom, 25° from the outward normal, towards one azimuth that was drawn at random from those with no atom straight ahead.", "series": "Other records change the material, its ending, the modifier, its coverage, the kicked atoms or the angle.", "method": "Born–Oppenheimer molecular dynamics in plane-wave PAW DFT, with r²SCAN in VASP, a cutoff of 400 eV and no dipole correction. It has Γ alone, Gaussian smearing of 0.08 eV, whose free energy it follows, and the PAW files Al and O.", "search": "The kicked atoms are given one common velocity, and the rest start still, at 0 K. Velocity Verlet moves them on VASP's forces, with no thermostat and a time step that keeps each move under about 0.1 Å. As bonds stretch, the electrons are solved again from spin-polarised starts, and a lower state is taken. A trial near the threshold then goes back to about where that state became the lower. The energy that it still gains is added to the outward motion of the kicked atoms and their ligands. A trial ends once the leading atom has turned back, or has come clear, with whatever it carries, by 2.5 Å more than the covalent radii's sum and at least 4 Å, or by 0.8 Å less once it's over the whole slab and pulled by under 0.2 eV/Å. One that does neither in 1.6 ps or 700 steps, or that nears the slab's next image, counts as not leaving. One that is clear counts as leaving if it has energy to spare. That is its kinetic energy along the normal, less the binding that remains and the numerical drift of the total energy, of which a hot molecule, or one with atoms that weren't kicked, is charged only its rise's share. The binding comes from the slab and the fragment calculated apart, each neutral and as it stands. Kicks are tried until one that takes it off and one that doesn't lie within 6%. That assumes that a stronger kick never does less, which can fail where the atom runs into others or can take them with it. Where that seemed likely, a weaker kick was tried too.", "limits": "This is one site and one direction, and counts only the first flight. What leaves is taken to be neutral, and the electrons stay in their lowest state that was found. Their total spin is free to change, which a real flight may be too quick for, and would then cost more. There are no vibrations, which would spread the threshold, and no spin–orbit coupling, which would lower it for a heavy open-shell atom. It isn't the ion energy at which sputtering begins, since an ion passes on only part of its energy, and that has to be turned outwards.", "check_against_measurements": "Three thresholds in r²SCAN were checked against electron-beam damage. A threshold's largest part is the energy to free an atom, which was checked by 24 elements' cohesive energies, without zero-point or spin–orbit terms. In r²SCAN those are a mean of 0.36 eV (6%) off, and the differences between elements 0.51 eV (25%), of which 94% have the right sign. The three thresholds meet the marks that were set beforehand, and those differences miss theirs, of 20%. Neither check has a surface of this sort, so it's unchecked.", "slab": "Al₅₆O₈₄, over 137 Å². The slab was cut from the bulk crystal, with 4 Al–O₃–Al layers, of which the lowest is held. Its back is bare and relaxed. Its lattice is r²SCAN+rVV10's, from our DFT code. Its free atoms were relaxed in r²SCAN in VASP, to a largest force of 0.03 eV/Å.", "threshold_in_r²SCAN": {"eV": 13.7, "between_eV": [13.36, 14.09], "found": "as the middle of those two kicks, to within 2.7%", "the_O_leaves_just_above_it_as": "O", "ratio_to_the_frozen_removal_energy": 1.46}, "the_kicked_atoms": {"about": "In r²SCAN, before the kick. Bonds are judged by distance, up to 1.25 times the covalent radii's sum, but none is counted between a compound's cations, and only one for an H on a non-metal. Bader's charges scatter by about 0.1 e between like atoms.", "kicked_mass_Da": 16.0, "depth_of_the_O_under_the_highest_atom_Å": 0.14, "bonds_to_the_rest_Å": {"O–Al": [1.69, 1.8, 1.89]}, "Bader_charges_e": {"the_kicked_O": -1.64, "mean_of_the_atoms_that_hold_it": {"Al": 2.49}}, "the_slab's_gap_on_these_k_points_eV": 5.41}, "frozen_removal_energy": {"about": "The energy to take the kicked atoms far away with every atom frozen, theirs and the slab's, as single points on the r²SCAN structure. The slab and the free atoms are each neutral, and each the lowest that a few starting spins led to. The other methods start from r²SCAN's electronic states, and only rVV10 has long-range dispersion. Nothing relaxes, so it's more than a desorption energy.", "eV": {"r²SCAN": 9.41, "r²SCAN+rVV10": 9.49, "PBEsol": 9.47, "RPBE": 8.45, "HSE06": 8.97}, "the_methods": "agree that it costs energy", "spread_eV": 1.04, "spread_%_of_r²SCAN's": 11.1, "moments_in_r²SCAN_μB": {"free O": 2, "the slab that is left": 0.0}}, "trials_in_r²SCAN": [{"kick_eV": 13.36, "outcome": "the O turned back", "after_fs": 98, "steps_calculated": 77, "highest_rise_Å": 4.07, "gained_by_changes_of_spin_state_eV": 0.03, "drift_of_the_total_energy_%_of_the_kick": 0.6}, {"kick_eV": 14.09, "outcome": "O leaves", "after_fs": 99, "steps_calculated": 86, "highest_rise_Å": 5.38, "kinetic_energy_along_the_normal_eV": 0.61, "binding_that_remains_eV": 0.51, "spare_eV": 0.02, "gained_by_changes_of_spin_state_eV": 0.03, "drift_of_the_total_energy_%_of_the_kick": 0.6}, {"kick_eV": 14.86, "outcome": "O leaves", "after_fs": 78, "steps_calculated": 76, "highest_rise_Å": 5.23, "kinetic_energy_along_the_normal_eV": 1.42, "binding_that_remains_eV": 0.45, "spare_eV": 1.07, "drift_of_the_total_energy_%_of_the_kick": -0.7}], "the_slowest_flight_that_left": {"about": "In r²SCAN, after the kick of 14.09 eV. The rise, the kinetic energy and the pull are along the normal, for the centre of mass of the kicked atoms with any ligands that hung on them, less any that have broken away. Their moment is that within the PAW spheres, which hold only part of it.", "columns": ["fs", "rise_Å", "kinetic_energy_eV", "the_cell's_potential_energy_eV", "pull_back_eV_per_Å", "moment_μB"], "rows": [[4.92, 0.57, 10.44, 1.52, 3.05, 0.0], [9.47, 1.06, 8.63, 3.55, 4.35, 0.0], [14.58, 1.54, 6.39, 5.7, 4.66, 0.0], [20.47, 2.02, 4.76, 7.08, 2.87, 0.6], [28.18, 2.57, 3.68, 7.81, 2.01, 1.01], [35.47, 3.03, 2.8, 8.27, 1.82, 1.07], [44.97, 3.53, 1.96, 9.19, 1.48, 1.15], [55.71, 4.01, 1.35, 10.26, 1.06, 1.22], [69.5, 4.51, 0.94, 10.89, 0.61, 1.28], [86.57, 5.04, 0.7, 10.98, 0.31, 1.29]], "hardest_pull_eV_per_Å": 4.7, "at_a_rise_of_Å": 1.38, "as_O_comes_clear": {"angle_from_the_normal_deg": 52, "kinetic_energy_of_its_sideways_motion_eV": 1.01, "kinetic_energy_of_the_slab_eV": 1.55, "largest_move_of_an_atom_of_the_slab_Å": 1.32}}, "least_energy_of_a_particle_that_could_give_the_kick": {"about": "By the kinematics of one elastic head-on collision, from the r²SCAN threshold. They hold only for one direct hit from behind the atom, as by an electron that has crossed a thin foil, and aren't thresholds for a plasma's ions.", "an_ion_eV": {"He": 21.4, "Ne": 13.9, "Ar": 16.8, "Kr": 25.5, "Xe": 35.4}, "an_electron_keV": 91.8}, "tests_of_the_method": {"The frozen removal energy in r²SCAN on a shifted 2×2 mesh": {"eV": 9.43, "difference_eV": 0.02, "difference_%": 0.2}}, "structure": {"about": "In Å, with atoms counted from 0.", "cell": [[12.576, 0.0, 0.0], [-6.288, 10.891, 0.0], [0.0, 0.0, 20.8]], "symbols": ["Al", "Al", "Al", "Al", "Al", "Al", "Al", "O", "O", "O", "O", "O", "O", "O", "O", "O", "O", "O", "O", "O", "O", "O", "O", "O", "O", "O", "O", "O", "Al", "Al", "Al", "Al", "Al", "Al", "Al", "Al", "Al", "Al", "Al", "Al", "Al", "Al", "O", "O", "O", "O", "O", "O", "O", "O", "O", "O", "O", "O", "O", "O", "O", "O", "O", "O", "O", "O", "O", "Al", "Al", "Al", "Al", "Al", "Al", "Al", "Al", "Al", "Al", "Al", "Al", "Al", "Al", "O", "O", "O", "O", "O", "O", "O", "O", "O", "O", "O", "O", "O", "O", "O", "O", "O", "O", "O", "O", "O", "Al", "Al", "Al", "Al", "Al", "Al", "Al", "Al", "Al", "Al", "Al", "Al", "Al", "Al", "O", "O", "O", "O", "O", "O", "O", "O", "O", "O", "O", "O", "O", "O", "O", "O", "O", "O", "O", "O", "O", "Al", "Al", "Al", "Al", "Al", "Al", "Al"], "positions": [[0.001, 0.0, 2.0], [-0.897, 4.668, 2.0], [-1.796, 9.335, 2.0], [3.594, 3.112, 2.0], [2.696, 7.78, 2.0], [8.085, 1.556, 2.0], [7.187, 6.224, 2.0], [-3.37, 9.925, 2.137], [2.019, 3.702, 2.137], [1.121, 8.369, 2.137], [6.511, 2.146, 2.137], [5.612, 6.814, 2.137], [11.002, 0.59, 2.137], [-2.472, 5.258, 2.137], [3.871, 1.453, 2.137], [2.972, 6.121, 2.137], [2.074, 10.788, 2.137], [7.464, 4.565, 2.137], [6.565, 9.233, 2.137], [-0.621, 3.009, 2.137], [-1.519, 7.677, 2.137], [1.299, 1.069, 2.137], [0.401, 5.737, 2.137], [-0.498, 10.404, 2.137], [4.892, 4.181, 2.137], [3.994, 8.848, 2.137], [9.383, 2.625, 2.137], [-4.091, 7.293, 2.137], [0.899, 2.594, 3.002], [0.001, 7.261, 3.002], [5.39, 1.038, 3.002], [4.492, 5.705, 3.002], [3.594, 10.373, 3.002], [8.984, 4.149, 3.002], [-4.49, 8.817, 3.002], [2.696, 0.519, 3.282], [1.797, 5.187, 3.282], [0.899, 9.854, 3.282], [6.289, 3.631, 3.282], [5.391, 8.298, 3.282], [10.78, 2.075, 3.282], [-2.694, 6.742, 3.282], [0.611, 4.045, 4.281], [-0.287, 8.713, 4.281], [5.102, 2.49, 4.281], [4.204, 7.157, 4.281], [9.594, 0.934, 4.281], [8.696, 5.601, 4.281], [-4.778, 10.269, 4.281], [-0.214, 1.618, 4.281], [-1.112, 6.286, 4.281], [4.277, 0.062, 4.281], [3.379, 4.73, 4.281], [2.481, 9.397, 4.281], [7.87, 3.174, 4.281], [6.972, 7.842, 4.281], [2.301, 2.117, 4.281], [1.402, 6.784, 4.281], [6.792, 0.561, 4.281], [5.894, 5.229, 4.281], [4.995, 9.896, 4.281], [10.385, 3.673, 4.281], [-3.089, 8.34, 4.281], [0.001, 0.0, 5.177], [-0.897, 4.668, 5.177], [-1.795, 9.335, 5.177], [3.594, 3.112, 5.177], [2.695, 7.78, 5.177], [8.085, 1.557, 5.177], [7.187, 6.224, 5.177], [0.899, 2.593, 5.583], [0.001, 7.261, 5.583], [5.39, 1.038, 5.583], [4.493, 5.705, 5.582], [3.594, 10.373, 5.582], [8.984, 4.15, 5.582], [-4.49, 8.817, 5.583], [-0.61, 3.216, 6.478], [-1.508, 7.884, 6.478], [3.882, 1.66, 6.478], [2.984, 6.328, 6.478], [8.373, 0.104, 6.478], [7.475, 4.772, 6.478], [6.577, 9.44, 6.478], [1.114, 0.976, 6.478], [0.216, 5.643, 6.478], [-0.682, 10.311, 6.478], [4.708, 4.088, 6.478], [3.809, 8.755, 6.478], [9.199, 2.532, 6.478], [8.301, 7.199, 6.479], [-3.197, 9.812, 6.479], [2.193, 3.589, 6.478], [1.294, 8.256, 6.478], [6.684, 2.033, 6.478], [5.786, 6.701, 6.478], [11.175, 0.477, 6.479], [-2.299, 5.145, 6.478], [2.696, 0.519, 7.478], [1.798, 5.187, 7.477], [0.899, 9.854, 7.477], [6.289, 3.631, 7.478], [5.391, 8.298, 7.478], [10.78, 2.075, 7.477], [-2.694, 6.742, 7.478], [0.001, 0.001, 7.759], [-0.897, 4.668, 7.758], [-1.796, 9.336, 7.759], [3.594, 3.112, 7.758], [2.696, 7.78, 7.758], [8.085, 1.556, 7.758], [7.187, 6.224, 7.759], [2.474, 2.004, 8.623], [1.576, 6.671, 8.622], [6.965, 0.448, 8.623], [6.067, 5.116, 8.623], [5.169, 9.783, 8.623], [-2.017, 3.56, 8.622], [-2.915, 8.227, 8.623], [-4.767, 10.476, 8.623], [0.622, 4.252, 8.622], [-0.276, 8.92, 8.623], [5.114, 2.697, 8.622], [4.215, 7.364, 8.622], [9.605, 1.141, 8.622], [8.707, 5.808, 8.623], [-2.195, 10.86, 8.623], [3.194, 4.636, 8.622], [2.296, 9.304, 8.622], [7.686, 3.081, 8.622], [6.787, 7.748, 8.623], [-0.399, 1.525, 8.623], [-1.297, 6.192, 8.623], [0.899, 2.594, 8.765], [0.001, 7.261, 8.764], [5.391, 1.038, 8.763], [4.492, 5.705, 8.763], [3.593, 10.373, 8.76], [8.984, 4.15, 8.764], [-4.49, 8.817, 8.762]], "held_atoms": [0, 1, 2, 3, 4, 5, 6, 7, 8, 9, 10, 11, 12, 13, 14, 15, 16, 17, 18, 19, 20, 21, 22, 23, 24, 25, 26, 27, 28, 29, 30, 31, 32, 33, 34], "kicked_atoms": [112], "direction_of_the_kick": [-0.063, 0.418, 0.906], "moves_of_over_0.2_Å_by_the_end_of_the_trial_at_14.09_eV": {"Al 98": [0.07, -0.13, -0.26], "Al 105": [0.13, 0.27, 0.22], "Al 108": [0.11, 0.15, -0.18], "O 112": [-2.34, 2.7, 5.38], "O 120": [0.05, 0.13, 0.24], "O 131": [0.13, 0.26, 0.25], "Al 133": [-0.35, 0.44, 1.19]}}, "run_times": ["r²SCAN relaxation in VASP (140 atoms): 306 s on 32 vCPUs (AMD EPYC).", "single point in VASP (r²SCAN), 6 runs (139 to 140 atoms): 142 to 489 s each on 32 vCPUs (AMD EPYC, Intel Xeon).", "single points of a free atom or molecule in VASP, in several spin states (r²SCAN) (1 atoms): 37 s on 16 vCPUs (AMD EPYC).", "a leg of a r²SCAN trajectory in VASP, 11 runs (140 atoms): 2,632 to 5,111 s each on 32 vCPUs (AMD EPYC, Intel Xeon).", "single points in VASP (r²SCAN, r²SCAN+rVV10, PBEsol, RPBE), 2 runs (139 to 140 atoms): 144 to 167 s each on 32 vCPUs (AMD EPYC).", "single points of a free atom or molecule in VASP, in several spin states (r²SCAN, r²SCAN+rVV10, PBEsol, RPBE) (1 atoms): 45 s on 16 vCPUs (AMD EPYC).", "r²SCAN single point in VASP, with Bader's charges by critic2 (140 atoms): 178 s on 32 vCPUs (AMD EPYC).", "single points in VASP (r²SCAN, HSE06), 2 runs (139 to 140 atoms): 626 to 819 s each on 32 vCPUs (AMD EPYC, Intel Xeon).", "single points of a free atom or molecule in VASP, in several spin states (r²SCAN, HSE06) (1 atoms): 55 s on 16 vCPUs (AMD EPYC)."]}